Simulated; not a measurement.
{"formula": "Hf3Ga", "space_group": "Pm-3m", "property": "Bader charges", "method": {"name": "r²SCAN, with Bader's analysis of the density", "program": "our DFT code", "known_error": "In our tests on over 100 crystals, our DFT code's and VASP's mean charges of an element differed by 0.01 e in the median, and by about 0.3 e at most, in perchlorates, where our DFT code's match a calculation with all the electrons."}, "notes": ["A Bader charge is not an oxidation state: in a salt it's usually smaller, and in an alloy it also counts how the atoms share the space.", "Our own script averages the atoms' charges, and gives any maximum of the density on a bond between two like atoms of a non-metal or metalloid to those atoms.", "Electrons between the atoms, as in an electride, count as an atom's unless the density has a maximum there.", "The values leave out spin–orbit coupling."], "structure": {"cell": {"a": 4.293}, "sites": [["Hf", "3c", 0, 0.5, 0.5], ["Ga", "1a", 0, 0, 0]], "relaxed_in": "r²SCAN", "starting_structure": "a calculated one from the Alexandria database"}, "values": {"mean_charges_e": {"Hf": 0.46, "Ga": -1.38}, "mean_basin_volumes_Å3": {"Hf": 18.8, "Ga": 22.7}}, "ground_state": {"method": "r²SCAN", "program": "our DFT code", "energy_above_hull_meV_per_atom": 92, "magnetic_order": "none"}, "run_times": {"this_property": ["Our DFT code, r²SCAN single point with Bader charges (4 atoms, 2,916 k-points): 8 s on 4 vCPUs (AMD EPYC)."]}}